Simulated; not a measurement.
{"formula": "Pb3TiO6", "space_group": "Cmc2_1", "property": "Seebeck coefficient against doping and temperature", "of": {"carriers": "electrons"}, "method": {"name": "Boltzmann equation at a constant relaxation time, on HSE06's bands with spin–orbit coupling, as our own script fitted them to its levels and r²SCAN's", "program": "The DFT code and BoltzTraP2 26.3.1", "known_error": "In our only tests with gaps over 1 eV in r²SCAN, on three oxides and TiCoSb, whose gaps reach 2.2 eV, it fell short of all 14 measured coefficients, typically by a third."}, "notes": ["BoltzTraP2 interpolated the bands from 199 k-points that symmetry leaves distinct, and misses further points near the edges by about 1 meV.", "Each mass is that of one parabolic band with as many electrons and the same conductivity or Seebeck coefficient.", "The values without an axis are for grains of all orientations side by side.", "While one sign of carrier conducts, the coefficient depends on how the relaxation time changes with energy, and not on its length. The second set of values has scattering in proportion to the density of states, which in doped crystals missed measurements by more, nearly always falling short, and sometimes had the wrong sign.", "The highest power factor is sought among the dopings of 10¹⁷ to 10²¹ per cm³ that give the coefficient the carriers' own sign, and leave the Fermi level within 0.5 eV of the gap.", "Doping only moves the Fermi level in the static crystal's bands, which is crude at 10²¹ per cm³. Phonon drag and polarons are left out, and whether the crystal can be so doped or so heated isn't calculated.", "The remaining notes are on the crystal's structure and ground state.", "The gap in r²SCAN is typically 20 to 30% too narrow, by our tests."], "structure": {"cell": {"a": 9.422, "b": 12.106, "c": 5.428}, "sites": [["Pb", "4a", 0, 0.092, 0], ["Pb", "8b", 0.1904, 0.3976, 0.0466], ["Ti", "4a", 0, 0.2729, 0.5668], ["O", "4a", 0, 0.234, 0.2396], ["O", "4a", 0, 0.4166, 0.5878], ["O", "8b", 0.1464, 0.0172, 0.2752], ["O", "8b", 0.1466, 0.2148, 0.7567]], "relaxed_in": "r²SCAN", "starting_structure": "a calculated one from the Alexandria database"}, "values": {"net_doping_per_cm3": [1e+18, 1e+19, 1e+20, 1e+21], "seebeck_coefficient_microvolt_per_K": {"300 K": [-436, -244, -92, -27], "600 K": [-541, -345, -167, -48], "900 K": [-608, -411, -222, -69]}, "seebeck_coefficient_with_scattering_by_density_of_states_microvolt_per_K": {"300 K": [-374, -185, -38, 22], "600 K": [-466, -270, -89, 34], "900 K": [-528, -330, -140, 15]}, "seebeck_coefficient_by_axis_microvolt_per_K": {"a": {"300 K": [-438, -246, -95, -30], "600 K": [-546, -350, -174, -44], "900 K": [-611, -413, -224, -57]}, "b": {"300 K": [-425, -232, -73, 57], "600 K": [-508, -311, -124, 33], "900 K": [-560, -363, -170, -2]}, "c": {"300 K": [-438, -246, -94, -31], "600 K": [-546, -350, -174, -64], "900 K": [-620, -423, -236, -96]}}, "conductivity_over_relaxation_time_1e18_per_ohm_m_s": {"300 K": [0.043, 0.43, 3.6, 15], "600 K": [0.034, 0.33, 2.9, 13], "900 K": [0.024, 0.23, 2.1, 11]}, "conductivity_over_relaxation_time_by_axis_1e18_per_ohm_m_s": {"a": {"300 K": [0.066, 0.65, 5.6, 28], "600 K": [0.053, 0.52, 4.6, 23], "900 K": [0.038, 0.38, 3.4, 18]}, "b": {"300 K": [0.022, 0.21, 1.6, 1.7], "600 K": [0.014, 0.14, 1.1, 1.9], "900 K": [0.0084, 0.082, 0.68, 1.8]}, "c": {"300 K": [0.042, 0.41, 3.6, 16], "600 K": [0.033, 0.33, 2.9, 15], "900 K": [0.024, 0.24, 2.2, 13]}}, "fermi_level_above_the_conduction_band_bottom_eV": {"300 K": [-0.07, 0.0, 0.1, 0.3], "600 K": [-0.2, -0.08, 0.06, 0.28], "900 K": [-0.37, -0.19, 0.0, 0.25]}, "conductivity_mass_in_electron_masses": {"300 K": [0.65, 0.66, 0.79, 1.8], "600 K": [0.84, 0.85, 0.98, 2.1], "900 K": [1.2, 1.2, 1.3, 2.5]}, "seebeck_mass_in_electron_masses": {"300 K": [0.64, 0.65, 0.7, 0.9], "600 K": [0.72, 0.73, 0.77, 0.8], "900 K": [0.81, 0.81, 0.84, 0.79]}, "highest_power_factor_over_relaxation_time_1e10_W_per_m_K2_s": {"300 K": 3.3, "600 K": 8.1, "900 K": 11}, "doping_at_that_power_factor_per_cm3": {"300 K": 4e+19, "600 K": 1e+20, "900 K": 2e+20}, "seebeck_coefficient_at_that_power_factor_microvolt_per_K": {"300 K": -136, "600 K": -150, "900 K": -172}, "gap_of_these_bands_eV": 1.93}, "ground_state": {"method": "r²SCAN", "program": "dft", "energy_above_hull_meV_per_atom": 105, "magnetic_order": "none"}, "notes_on_the_results": {"notes": ["The bands are r²SCAN's, corrected by a fit to HSE06's own levels at 38 k-points. Near the edges the fit misses a point that is left out of it by about 7 meV, on average.", "The bands have a gap of 1.93 eV, against a gap of 1.34 eV in r²SCAN with spin–orbit coupling.", "Within 0.3 eV of their bottom, the conduction bands have minima at the zone-boundary point k = (0, 1, 0) (one valley). Here k is in the reciprocal axes of the conventional cell. Valleys with a barrier of under 15 meV between them count as one."]}, "run_times": {"this_property": ["r²SCAN+SOC single point with band energies, 7 runs (20 atoms, 32 k-points): from 18 s (bands at 8 k-points) to 65 s (bands at 56 k-points) on 16 vCPUs, summing to 5.2 min.", "Gaussian-process model of a hybrid's correction to the bands, 3 runs: 2 to 3 s each on 4 vCPUs (AMD EPYC), summing to 7 s.", "HSE06+SOC single point with band energies, 5 runs (20 atoms, 3×3×3 k-mesh, bands at 6 k-points, light settings): 1.8 to 2.2 min each on 32 vCPUs (AMD EPYC), summing to 9.7 min.", "BoltzTraP2, band interpolation and Boltzmann transport (20 atoms, 14 bands, 199 irreducible k-points): 6 s on 4 vCPUs (AMD EPYC).", "BoltzTraP2, band interpolation and search for valleys (20 atoms, 14 bands, 199 irreducible k-points): 3 s on 4 vCPUs (AMD EPYC).", "Together these used 6.6 vCPU-hours."]}}